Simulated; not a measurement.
{"formula": "SrZnOS", "space_group": "Pnma", "property": "refractive index and optical absorption", "method": {"name": "r²SCAN by independent particles, moved to HSE06's gap, without excitons, local fields, phonons or spin–orbit coupling", "program": "dft", "known_error": "In our tests on 54 crystals with direct gaps over 1.2 eV, it missed the refractive index measured below the gap by 3% on average, while Abbe numbers were about a quarter too high, and absorption near the edge was often only half the measured."}, "notes": ["The onsets share the error of HSE06's gap. In our tests on 150 semiconductors to which it gave 1 to 4 eV, HSE06 missed the measured gap by 0.3 eV on average, and was up to about 1 eV too narrow in ionic ones.", "The remaining notes are on the crystal's structure and ground state.", "The gap in r²SCAN is typically 20 to 30% too narrow, by our tests."], "values": {"refractive_index_at_long_wavelengths": 2.03, "electronic_permittivity": 4.13, "refractive_index_at_589_nm": 2.1, "refractive_index_at_589_nm_by_polarisation": {"along a": 2.04, "along b": 2.19, "along c": 2.06}, "birefringence_at_long_wavelengths": 0.127, "birefringence_at_589_nm": 0.148, "abbe_number": 23, "onset_of_direct_absorption_at_1_per_μm_eV": 3.83, "onset_above_band_gap_eV": 0.03, "onset_of_direct_absorption_at_10_per_μm_eV": 4.74, "direct_absorption_at_589_nm_per_μm": 0, "efficiency_of_an_ideal_solar_cell_0.5_μm_thick_by_direct_absorption_percent": 0.2}, "structure": {"cell": {"a": 5.969, "b": 3.916, "c": 13.347}, "sites": [["Sr", "4c", 0.2527, 0.25, 0.0989], ["Zn", "4c", 0.3234, 0.25, 0.8174], ["O", "4c", 0.1527, 0.25, 0.6954], ["S", "4c", 0.2549, 0.25, 0.4164]], "relaxed_in": "r²SCAN", "starting_structure": "a calculated one from the Open Quantum Materials Database"}, "ground_state": {"method": "r²SCAN", "program": "dft", "energy_above_hull_meV_per_atom": 9, "magnetic_order": "none"}, "notes_on_the_results": {"notes": ["Every transition is moved up by 0.71 eV, which makes the least direct gap 3.80 eV, as in HSE06. That is also its band gap.", "The transition across r²SCAN's least direct gap, at Γ, is allowed: its Kane energy 2|p|²/m is 5.87 eV, as a mean over polarisations (0.00 along a, 10 along b and 7.3 along c). That is summed over the 2 transitions within about 0.03 eV of the lowest. Another strong transition lies only 0.11 eV higher, and isn't counted.", "Some polarisation reaches 1 per μm at 3.81 eV, and at 3.94 eV all of them do, a spread of 0.13 eV. By axis, it is first reached at 3.94 eV along a, 3.81 eV along b and 3.83 eV along c.", "Up to 11 eV, the mean ε₂, smoothed by 0.1 eV, has peaks of 5.6 at 5.9 eV and 6.4 at 7.7 eV.", "The remaining notes are on the crystal's structure and ground state.", "The crystal lies 9 meV per atom above another structure of this formula, one from OQMD in space group P6_3mc."]}, "run_times": {"this_property": ["HSE06 single point with band energies (16 atoms, 30 k-points, bands at 2 k-points): 19 s on 16 vCPUs (AMD EPYC).", "r²SCAN single point with independent-particle optics (16 atoms, 64 k-points, 149 bands, k·p interpolation between the k-points): 80 s on 4 vCPUs (AMD EPYC).", "r²SCAN single point with independent-particle optics (16 atoms, 64 k-points, 1 k-point for the optics, 49 empty bands): 25 s on 4 vCPUs (AMD EPYC).", "Together these used 12 vCPU-minutes."]}}